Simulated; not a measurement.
{"formula": "Ba3Si2As4", "space_group": "C2/c", "property": "point defect", "of": {"defect": "Te on As's site", "site": ["As", "8f", 0.2394, 0.4276, 0.2545]}, "method": {"name": "HSE06 supercell at one k-point, with the atoms held where r²SCAN+rVV10 left them after a search in PBEsol, and corrected for its size", "program": "VASP 6.6.1, with our DFT code for the band gap and the permittivities, and pydefect 0.10.1 for the correction", "known_error": "Twenty donors' levels were 0.13 eV from measured ones on average, but the eight deeper than 0.1 eV were 0.3 off and the worst 1.2."}, "notes": ["Only the nearest neighbours are listed, so longer bonds may be left out.", "A shallow level's depth isn't the hybrid's own, since the model takes its mass and permittivity from the study in r²SCAN."], "caution": "Some of these results are doubtful; see the notes after them.", "structure": {"cell": {"a": 9.566, "b": 17.481, "c": 7.718, "beta": 122.58}, "sites": [["Ba", "4e", 0, 0.0565, 0.25], ["Ba", "4e", 0, 0.5659, 0.25], ["Ba", "4e", 0, 0.8097, 0.25], ["Si", "8f", 0.148, 0.3186, 0.3435], ["As", "8f", 0.2394, 0.4276, 0.2545], ["As", "8f", 0.2455, 0.198, 0.2945]], "relaxed_in": "r²SCAN+rVV10", "starting_structure": "a measured one from the Crystallography Open Database"}, "values": {"host_band_gap_eV": 1.32, "stable_charges": [1, 0], "transition_levels": [{"charges": "+1/0", "above_valence_band_eV": 1.31, "below_conduction_band_eV": 0.02, "kind": "shallow donor"}]}, "ground_state": {"method": "r²SCAN+rVV10", "program": "our DFT code", "energy_above_hull_meV_per_atom": 0, "magnetic_order": "none"}, "notes_on_the_results": {"notes": ["Charges from +1 to −1 were calculated, in a supercell of 54 atoms whose images lie 10.9 Å apart. There, at one mean-value k-point, away from Γ, VASP relaxed ten defect structures with PBEsol, and then, with r²SCAN+rVV10, the best at each charge that the defect held. A relaxation stops, often at its first step in the second functional, once it is predicted to gain under 4 meV more in the first or 8 meV in the second, and that gain is counted. One that runs out of steps may have up to 50 meV left. The size correction (after Kumagai and Oba) uses a static permittivity of 16 to 21 by axis. Of two sites it is on the one that is lowest at a charge of +1, by 0.27 eV in PBEsol. Its other charges were started only there, and on another site its levels may differ.", "VASP then ran HSE06 on two of the defect's structures and on the perfect cell, with the atoms held. Those are the states that were stable in r²SCAN or might become so, and the hybrid hasn't tested any other charge. The valence-band top is the perfect cell's highest level, moved by r²SCAN's step from its k-point to the true top, and the gap of 1.3 eV is HSE06's by our DFT code.", "As the Fermi level rises through the gap, the defect's charge goes from +1 to 0. (+1/0) is shallow: no deeper state of its electron was found, and a hydrogen-like model with a calculated band mass of 0.4 free-electron masses binds it by roughly 0.017 eV. No negative state was found to be stable in the gap.", "Counting from the valence-band top, the study from r²SCAN+rVV10's energies, in the same gap, has (+1/0) shallow, about 0.017 eV from the conduction-band bottom by a hydrogen-like model.", "At a charge of +1, it has 1 Si at 2.61 Å, where As had 1 Si at 2.35 Å.", "In HSE06 some of the charge is in a band at a charge of 0, so that state is left out.", "At a charge of −1 the extra electrons spread widely from each of the search's usual starting structures that settled in PBEsol, whose conduction band lies too low. So three distorted starting structures were relaxed again at a k-point where that band lies 0.11 eV higher. None gave a settled structure with those electrons localised in the gap. A DX centre isn't ruled out.", "These further numbers aren't settled. A state at a charge of 0 isn't counted, since some of the charge is in a band. If it is counted, then by HSE06's own states, at +1 and 0, (+1/0) lies 0.20 eV inside the conduction band. The energy of so spread an electron depends on the cell. At its one k-point, the perfect crystal's lowest empty level lies 0.44 eV above the conduction-band bottom, and the electron gains up to 0.08 eV by exchange with itself.", "The remaining notes are on the crystal's structure and ground state.", "At its size, the gap in r²SCAN+rVV10 is typically 20 to 40% too narrow, by our tests, and can be under half the real one."]}, "run_times": {"this_property": ["Our DFT code, r²SCAN single point (18 atoms, 3×3×3 k-mesh): 14 s on 4 vCPUs (AMD EPYC).", "Our DFT code, r²SCAN single point (18 atoms, 80 k-points): 10 s on 16 vCPUs (AMD EPYC).", "Our DFT code, r²SCAN single point with band energies, 4 runs (18 atoms, 3×3×3 k-mesh): from 8 s (bands at 15 k-points) to 19 s (bands at 71 k-points) on 16 vCPUs (AMD EPYC), summing to 46 s.", "Our DFT code, r²SCAN single point with band energies (18 atoms, 36 k-points, bands at 4 k-points): 11 s on 4 vCPUs (AMD EPYC 9R45).", "Our DFT code, HSE06 single point with band energies (18 atoms, 36 k-points, bands at 4 k-points): 2.5 min on 32 vCPUs (AMD EPYC).", "Our DFT code, r²SCAN DFPT Γ-point phonons, permittivity and Born charges with their ground state (18 atoms, 48 k-points, further k-points of its own for the field's response): 9 s on one H100 GPU.", "pydefect, finite-size charge corrections, 10 runs: 2 s each on 4 vCPUs (AMD EPYC), summing to 20 s.", "Its runs, timed or not, include those on the perfect crystal, and the semilocal search for the defect's structures."]}}